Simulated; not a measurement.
{"material": "amorphous Dy₂Sr₂O₅ on GaN", "family": "amorphous insulators on GaN and silicon carbide", "design": {"channel": "GaN", "host": "Dy", "guest": "Sr", "share": 0.5, "nitrogen": 0}, "what": "band alignment of amorphous Dy₂Sr₂O₅ on GaN(0001)", "method": "The line-up is the mean of 10 stacks in r²SCAN, and the insulator's edges are the median of 6 vibrating cells in dielectric-dependent PBE0. All were quenched with the learned potential PET-MAD. The channel's edges are HSE06's, with spin–orbit coupling. The code is our DFT code, but for the channel's lattice and spin–orbit shift and the permittivity, which are VASP's. The interfaces are abrupt, with no interlayer. A stack has a gap if r²SCAN gives it over 0.3 eV at its one k-point. The others are averaged in, and the barriers are unsound if they are the majority. The optical permittivity is from r²SCAN in VASP.", "check_against_measurements": {"summary": "Barriers for holes were compared with 18 photoemission values from three groups, mostly of simple oxides on GaN. A change of insulator within one group's values was 0.63 eV off, against 1.03 eV for predicting no change, but among the metal oxides alone it was hardly better than predicting no change. Barriers for electrons failed the same check (1.6 eV off, no better than no change), and oxynitrides, the interface's own dipole and the other properties are unchecked.", "properties": {"barrier for holes": {"bar": "missed, with an error in a change of 0.63 eV, where 0.5 was allowed and predicting no change gives 1.03", "least_change_taken_as_resolved": "0.65 eV"}}, "failed": {"barrier for electrons": "an error in a change of 1.63 eV, against a bar of 0.50 and 1.60 for predicting no change"}}, "known_limit": "Against 12 measured cases on GaN and SiC, ten of this method's conduction edges were within about 0.8 eV, as often high as low. MgO's was about 3 eV too low, and that of an oxide of Al and Ti 1.5 eV too high. So a change in the barrier for electrons between insulators was no better than predicting none. Where our DFT code holds a lanthanide's 4f shell in the core, it uses pslibrary's PAW files with an added f projector. That projector was set by agreement with VASP, so a repeat in VASP isn't wholly independent.", "caveats": ["The learned potential treated Dy as Y. DFT has Dy with its 4f shell in the core, so the edges leave out any 4f levels.", "By our own rule, a cell is partly crystallised if its cations' strongest Bragg peak is over half a perfect crystal's. Glassy ones have 0.15 to 0.4 of it, and some lie between.", "The hybrid's gaps of these glasses can miss those of real films by about 2 eV either way. Silica's is 9.9 eV against a measured 8.9 (Afanas'ev and Stesmans, 2000), and MgO's barriers on GaN are 2.3 eV for holes and 0.1 for electrons, against a measured 1.2 and 2.8 (Supardan and colleagues, 2019)."], "percent_of_stacks_with_a_gap": 100.0, "channel_gap_ev": 3.154, "values": {"electron_barrier_ev": 1.141, "hole_barrier_ev": 0.598, "insulator_gap_ev": 4.893, "density_g_cm3": 5.963, "optical_permittivity": 3.427}, "standard_errors_of_sampling": {"electron_barrier_ev": 0.121, "hole_barrier_ev": 0.104, "insulator_gap_ev": 0.062, "density_g_cm3": 0.078, "optical_permittivity": 0.033}, "partly_crystallised_but_counted_with_the_rest": {"stacks": "2 of 10", "cells_of_the_glass": "0 of 6"}, "definitions": "The barrier for holes is the channel's valence edge less the insulator's, and that for electrons is the insulator's conduction edge less the channel's. By our own rule, the glass's valence edge passes over one filled level for every 20 anions, which in oxides usually puts it 0.2 to 0.7 eV under the highest, and with nitrogen can put it further. Its conduction edge passes over up to as many empty levels that are spread over fewer than ten atoms.", "run_times": ["r²SCAN and HSE06 on the channel's crystal in our DFT code (4 atoms): 11 s on 16 vCPUs (Intel Xeon).", "melt, quench and vibrations of the glass with PET-MAD, 6 runs (99 atoms): 1,717 to 1,892 s each on 4 vCPUs (AMD EPYC).", "r²SCAN relaxation of the glass in our DFT code, 6 runs (99 atoms): 137 to 1,111 s each on 16 vCPUs (AMD EPYC, Intel Xeon).", "levels of the glass in our DFT code, once with HSE06 and twice with dielectric-dependent PBE0, 6 runs (99 atoms): 268 to 713 s each on 16 vCPUs (AMD EPYC, Intel Xeon).", "melt and quench of the insulator on the channel with PET-MAD, 10 runs (276 atoms): 581 to 1,395 s each on 16 vCPUs (AMD EPYC, Intel Xeon).", "r²SCAN relaxation of the stack in our DFT code, 10 runs (366 atoms): 501 to 1,278 s each on 16 vCPUs (AMD EPYC, Intel Xeon)."]}